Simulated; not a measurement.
{"title": "GaCH₃(g) + H* → GaH(CH₃)*, at a surface Ge atom on H-covered Ge(110)", "sort": "insertion in a surface bond", "process": "epitaxy on Ge from the vapour, or its doping, pretreatment or contamination", "equation": "GaCH₃(g) + H* → GaH(CH₃)*", "surface": "H-covered Ge(110): unreconstructed. Each dangling bond bears H. The site is a surface Ge atom. In the equation, * marks a group on the surface.", "molecules": ["monomethylgallium"], "series": [{"series": "insertion in a surface bond, as the reaction changes (crystal: Ge; face: (110); cover of the other sites: H; at a surface Ge atom)", "what_changes": "the reaction", "here": "GaCH₃(g) + H* → GaH(CH₃)*"}, {"series": "insertion in a surface bond, as the crystal changes (reaction: GaCH₃(g) + H* → GaH(CH₃)*; face: (110); cover of the other sites: H)", "what_changes": "the crystal", "here": "Ge, at a surface Ge atom"}, {"series": "insertion in a surface bond, as the face changes (reaction: GaCH₃(g) + H* → GaH(CH₃)*; crystal: Ge; cover of the other sites: H; at a surface Ge atom)", "what_changes": "the face", "here": "(110)"}], "method": {"slab": "The slab has 5 atomic layers, and was built at the bulk's r²SCAN+rVV10 lattice constants. Its lowest layer is held, as is the underside's ending of H. The top's reconstruction and cover were chosen, and weren't tested against others. For this record DFT relaxed all but the 24 held atoms of the slab's 84 (Ge₆₀H₂₄), in a periodic cell of 12.00 by 11.31 Å at 90° (1.36 nm²) that is 27.5 Å high.", "dft": "Plane-wave PAW DFT in our DFT code, with a cutoff of 510 eV (around which the plane waves fade out), a 2×2 mesh of k-points shifted from Γ by 0.5 and 0.5 of a step, Gaussian smearing of 0.02 eV and a dipole correction. Each gas is one molecule in a box, at the same cutoff. Structures were converged on r²SCAN+rVV10's own forces, to 0.03 eV/Å unless a doubt says otherwise, by our optimiser, in which a learned potential only chooses the next point. Each energy is then a single point with a search for lower electronic states, magnetic ones included. The values in HSE06-D3(BJ), rev-vdW-DF2, RPBE and ωB97M-V are such single points on r²SCAN+rVV10's structures, and not those methods' own minima or saddles. RPBE has no dispersion term, so can put a state that dispersion binds, as it does a large adsorbed molecule, far too high.", "search": "Paths were searched with the potential PET-MAD (PET-MAD-S 1.6, learned from r²SCAN without spin), with D3(BJ) added. From 1 choice of reacting atoms it relaxed 112 poses with the bonds half made, tried to climb from 17 of them to saddles, and drove the bonds from 10 other starts, and found 10 paths, repeats included. 2 of the lowest paths were then tried in DFT. The record gives one that runs downhill from the gas if there is one, and otherwise the lowest, preferring those without side reactions. Each saddle has a negative curvature in DFT, and was followed down on both sides. A lower path, or another reaction altogether, may exist. Any barrier between the gas and the path's start wasn't searched for in DFT.", "zero_point_terms": "They are harmonic, from the vibrations of 12 atoms at and around the reacting bonds, with all the others held. Each is for r²SCAN+rVV10's own states, and needn't suit a method whose value is between others.", "warnings": "The optimiser's points go through the program's interface for dynamics, which can warn of a trajectory's energy whenever the search jumps to an unrelated structure. A real change of electronic state at a given structure shows against its single point, and is then listed as a doubt."}, "known_errors": ["This sort of step hasn't been checked against measurements. Where 17 of our saddles' energies from the gas were set against experiments, mostly for small molecules on silicon and metals, r²SCAN+rVV10 was off by 0.38 eV on average (70% of their mean size), and too low in 16. On the same structures the error was 0.30 eV (55%) in rev-vdW-DF2, 0.28 eV (51%) in RPBE.", "In 94 random steps of this kind, a second search with two to four times the tries found a path more than 0.1 eV lower, or one with no barrier, in 6, where barriers averaged 1.0 eV. Six slower ones hadn't ended, and neither search can find a mechanism that wasn't among its routes.", "On our structures, mostly of non-metals, VASP's single points repeated 133 of r²SCAN+rVV10's barriers to 0.008 eV on average (1% of their mean size), and 159 reaction energies to 0.012 eV (1%). A finer k-mesh moved such values by under 0.01 eV on average (under 1%), and by 0.17 eV at most.", "Energies are electronic ones, extrapolated to no smearing, with no zero-point, thermal or entropy terms and no spin–orbit coupling. They hold for this slab and coverage, and the slab's size wasn't varied for this case."], "reacting_bonds": {"site_and_mechanism": "the Ga atom enters the Ge–H bond", "bonds_to_form": ["Ga85–Ge8", "Ga85–H83"], "bonds_to_break": ["Ge8–H83"]}, "outcome": "One saddle was found on the path.", "values": [{"quantity": "barrier", "definition": "The energy of the saddle less that of the path's start.", "eV": {"r²SCAN+rVV10": 0.38, "HSE06-D3(BJ)": 0.59, "rev-vdW-DF2": 0.36, "RPBE": 0.42, "ωB97M-V": 0.96}, "agreement": "The slab's 4 methods with dispersion span 0.60 eV, or 158% of r²SCAN+rVV10's value.", "zero_point_term_to_add_eV": {"r²SCAN+rVV10": 0.01}}, {"quantity": "saddle's energy from the gas", "definition": "The energy of the saddle less that of the reactants apart. It's negative where the saddle lies below the gas's level.", "eV": {"r²SCAN+rVV10": -0.01, "HSE06-D3(BJ)": 0.07, "rev-vdW-DF2": 0.01, "RPBE": 0.53, "ωB97M-V": 0.76}, "agreement": "The slab's 4 methods with dispersion lie on both sides of zero, and span 0.77 eV.", "zero_point_term_to_add_eV": {"r²SCAN+rVV10": 0.03}}, {"quantity": "reverse barrier", "definition": "The energy of the saddle less that of the path's end.", "eV": {"r²SCAN+rVV10": 1.57, "HSE06-D3(BJ)": 1.64, "rev-vdW-DF2": 1.3, "RPBE": 1.33, "ωB97M-V": 2.05}, "agreement": "The slab's 4 methods with dispersion span 0.75 eV, or 48% of r²SCAN+rVV10's value.", "zero_point_term_to_add_eV": {"r²SCAN+rVV10": -0.05}}, {"quantity": "largest rise", "definition": "Each method's own largest rise from one state to a later one, between the reactants and the products, among the states that it calculated. In r²SCAN+rVV10 it's from the path's start to the saddle.", "eV": {"r²SCAN+rVV10": 0.38, "HSE06-D3(BJ)": 0.59, "rev-vdW-DF2": 0.36, "RPBE": 0.53, "ωB97M-V": 0.96}, "agreement": "The slab's 4 methods with dispersion span 0.60 eV, or 158% of r²SCAN+rVV10's value.", "zero_point_term_to_add_eV": {"r²SCAN+rVV10": 0.01}}, {"quantity": "adsorption energy", "definition": "The energy of the path's start less that of the reactants apart. It's negative where the gas binds, before it reacts. Only places near the reacting sites were searched.", "eV": {"r²SCAN+rVV10": -0.39, "HSE06-D3(BJ)": -0.53, "rev-vdW-DF2": -0.35, "RPBE": 0.1, "ωB97M-V": -0.2}, "agreement": "The slab's 4 methods with dispersion agree on the sign, and span 0.33 eV, or 85% of r²SCAN+rVV10's value. RPBE, without dispersion, has the opposite sign to r²SCAN+rVV10.", "zero_point_term_to_add_eV": {"r²SCAN+rVV10": 0.02}}, {"quantity": "reaction energy", "definition": "The energy of the path's end less that of the reactants apart. It's negative where the step releases energy. The product is the minimum in which this path ends, and may not be the lowest.", "eV": {"r²SCAN+rVV10": -1.58, "HSE06-D3(BJ)": -1.57, "rev-vdW-DF2": -1.29, "RPBE": -0.8, "ωB97M-V": -1.29}, "agreement": "The slab's 4 methods with dispersion agree on the sign, and span 0.29 eV, or 18% of r²SCAN+rVV10's value. RPBE, without dispersion, has the same sign as r²SCAN+rVV10.", "zero_point_term_to_add_eV": {"r²SCAN+rVV10": 0.08}}], "rate_constants": {"about": "log₁₀ of rates in s⁻¹ over one saddle at one site, by harmonic transition-state theory. Each takes its method's energies, and r²SCAN+rVV10's quantum vibrations of the atoms that the zero-point terms cover, with those under 50 cm⁻¹ raised to that. The spread is that of the methods with dispersion. It isn't the whole error, since tunnelling, other paths, anharmonic motion and the other atoms' entropy are left out. None is given where a barrier is too low for the theory, or from a molecule that the method binds by under 3kT. They haven't been checked against measurements, and aren't rates of growth or etching.", "tables": [{"of": "From the gas over the saddle. It's for a free site and an ideal gas at 1 Torr, and holds while adsorbed molecules mostly desorb again. None is given where they would mostly fill the site.", "rates": [{"celsius": 300, "log10_per_second": {"r²SCAN+rVV10": 1.7, "HSE06-D3(BJ)": 1.0, "rev-vdW-DF2": 1.5, "RPBE": -3.0, "ωB97M-V": -5.1}, "spread_in_decades": 6.8}, {"celsius": 400, "log10_per_second": {"r²SCAN+rVV10": 1.8, "HSE06-D3(BJ)": 1.2, "rev-vdW-DF2": 1.7, "RPBE": -2.2, "ωB97M-V": -3.9}, "spread_in_decades": 5.7}, {"celsius": 500, "log10_per_second": {"r²SCAN+rVV10": 1.9, "HSE06-D3(BJ)": 1.4, "rev-vdW-DF2": 1.8, "RPBE": -1.6, "ωB97M-V": -3.1}, "spread_in_decades": 5.0}]}, {"of": "From the path's start over the saddle. The molecule can desorb instead, so this doesn't rank gases by how readily they react.", "rates": [{"celsius": 300, "log10_per_second": {"r²SCAN+rVV10": 9.0, "HSE06-D3(BJ)": 7.1, "rev-vdW-DF2": 9.2, "RPBE": null, "ωB97M-V": 3.9}, "spread_in_decades": 5.3}, {"celsius": 400, "log10_per_second": {"r²SCAN+rVV10": 9.5, "HSE06-D3(BJ)": 7.9, "rev-vdW-DF2": 9.7, "RPBE": null, "ωB97M-V": 5.2}, "spread_in_decades": 4.5}, {"celsius": 500, "log10_per_second": {"r²SCAN+rVV10": 9.9, "HSE06-D3(BJ)": 8.5, "rev-vdW-DF2": 10.1, "RPBE": null, "ωB97M-V": null}}]}, {"of": "Backwards from the path's end over the saddle.", "rates": [{"celsius": 300, "log10_per_second": {"r²SCAN+rVV10": -0.2, "HSE06-D3(BJ)": -0.8, "rev-vdW-DF2": 2.2, "RPBE": 1.9, "ωB97M-V": -4.5}, "spread_in_decades": 6.7}, {"celsius": 400, "log10_per_second": {"r²SCAN+rVV10": 1.8, "HSE06-D3(BJ)": 1.3, "rev-vdW-DF2": 3.8, "RPBE": 3.6, "ωB97M-V": -1.8}, "spread_in_decades": 5.6}, {"celsius": 500, "log10_per_second": {"r²SCAN+rVV10": 3.3, "HSE06-D3(BJ)": 2.8, "rev-vdW-DF2": 5.1, "RPBE": 4.9, "ωB97M-V": 0.2}, "spread_in_decades": 4.9}]}]}, "states": {"about": "All of these are r²SCAN+rVV10's, unless a key names another method. An atom's number is its place in the cell, and a bonded neighbour is any atom within about 1.3 times the sum of the covalent radii, which at a saddle can be a mere contact. Energies count from the surface before the step, with any arriving gas far away. An imaginary wavenumber is from DFT's curvature along a direction that the optimiser's model gave, so its size is a lower limit. Stiff vibrations are the harmonic ones above 1300 cm⁻¹, of the atoms around the reacting bonds alone. Bader's charges are left out where their basins were doubtful, and on a slab with covalent bonds between like atoms, where their signs can mislead. Löwdin's are on another scale, and are too positive by the electrons that their orbitals miss, as their mean shows. A slab's gap and edges are those of the whole thin slab at its k-points, surface states and underside included, so they aren't the material's own. Those points omit Γ, so they can overstate even the slab's gap, and serve only to compare states. Where a molecule has no bound empty level, its LUMO is a state of its box. The dipole is the whole cell's, and is positive where its positive end is on top.", "in_order": [{"state": "the surface before the step", "is": "a minimum", "lengths_Å": {"Ge8–H83": 1.54}, "stiff_vibrations_per_cm": [2039, 2039, 2045], "bonded_neighbours_Å": {"Ge8": "H83 1.54, Ge5 2.43, Ge4 2.43, Ge20 2.44", "H83": "Ge8 1.54"}, "loewdin_charges_e": {"Ge8": 0.09, "H83": -0.02, "mean of all atoms": 0.03}, "gap_eV": {"r²SCAN+rVV10": 2.12, "HSE06-D3(BJ)": 2.48}, "band_edges_from_the_vacuum_eV": {"r²SCAN+rVV10": {"highest_filled": -4.96, "lowest_empty": -2.84}, "HSE06-D3(BJ)": {"highest_filled": -5.13, "lowest_empty": -2.65}}, "dipole_e_Å": 0.01}, {"state": "the arriving gas", "is": "a molecule of GaCH₃", "stiff_vibrations_per_cm": [1423, 1423, 2990, 3071, 3072], "bonded_neighbours_Å": {"Ga85": "C86 2.02"}, "loewdin_charges_e": {"Ga85": 0.39, "mean of all atoms": 0.03}, "homo_lumo_gap_eV": {"r²SCAN+rVV10": 3.1, "HSE06-D3(BJ)": 3.63}}, {"state": "the path's start", "is": "a minimum", "energy_eV": -0.39, "lengths_Å": {"Ga85–Ge8": 3.64, "Ga85–H83": 2.11, "Ge8–H83": 1.59}, "stiff_vibrations_per_cm": [1425, 1433, 1671, 2041, 2044, 2994, 3071, 3087], "bonded_neighbours_Å": {"Ge8": "H83 1.59, Ge20 2.43, Ge5 2.43, Ge4 2.44", "H83": "Ge8 1.59", "Ga85": "C86 2.03"}, "loewdin_charges_e": {"Ge8": 0.13, "H83": -0.06, "Ga85": 0.26, "mean of all atoms": 0.03}, "gap_eV": {"r²SCAN+rVV10": 1.72, "HSE06-D3(BJ)": 2.18}, "dipole_e_Å": -0.1}, {"state": "the saddle", "is": "a saddle", "energy_eV": -0.01, "lengths_Å": {"Ga85–Ge8": 3.22, "Ga85–H83": 1.58, "Ge8–H83": 2.19}, "angles_deg": {"H83–Ge8–Ga85": 26, "Ge8–H83–Ga85": 117}, "imaginary_wavenumber_per_cm": 578, "stiff_vibrations_per_cm": [1440, 1442, 1759, 2015, 2024, 3037, 3118, 3138], "bonded_neighbours_Å": {"Ge8": "Ge20 2.45, Ge5 2.46, Ge4 2.46", "H83": "Ga85 1.58", "Ga85": "H83 1.58, H81 1.87, C86 1.97"}, "loewdin_charges_e": {"Ge8": -0.03, "H83": -0.03, "Ga85": 0.41, "mean of all atoms": 0.03}, "gap_eV": {"r²SCAN+rVV10": 1.48, "HSE06-D3(BJ)": 1.77}, "dipole_e_Å": 0.24, "other_bonds_since_the_reactants": "H81–Ga85 formed"}, {"state": "the path's end", "is": "a minimum", "energy_eV": -1.58, "lengths_Å": {"Ga85–Ge8": 2.47, "Ga85–H83": 1.55, "Ge8–H83": 3.52}, "stiff_vibrations_per_cm": [1444, 1447, 1955, 2024, 2029, 3026, 3103, 3131], "bonded_neighbours_Å": {"Ge8": "Ge5 2.44, Ge20 2.44, Ge4 2.46, Ga85 2.47", "H83": "Ga85 1.55", "Ga85": "H83 1.55, C86 1.96, Ge8 2.47"}, "loewdin_charges_e": {"Ge8": -0.07, "H83": -0.11, "Ga85": 0.48, "mean of all atoms": 0.03}, "gap_eV": {"r²SCAN+rVV10": 1.89, "HSE06-D3(BJ)": 2.27}, "dipole_e_Å": 0.08}]}, "structures": {"about": "Positions in Å of the reacting groups and the atoms that hold them, with the vacuum along +z. The slab is periodic in its plane, so two bonded atoms may be printed a cell apart. The minima and saddles are r²SCAN+rVV10's.", "the path's start": "Ge4 2.00 4.27 15.20; Ge5 6.01 4.28 15.21; Ge8 4.00 5.65 15.17; Ge20 4.00 7.08 13.20; H81 5.99 8.97 16.43; H83 3.94 6.66 16.41; Ga85 4.60 7.87 18.00; C86 6.13 6.71 18.65; H87 7.09 7.23 18.60; H88 5.94 6.48 19.71; H89 6.24 5.76 18.12", "the saddle": "Ge4 2.07 4.32 15.23; Ge5 5.96 4.31 15.21; Ge8 4.03 5.81 15.39; Ge20 3.99 7.03 13.26; H81 5.88 9.03 16.48; H83 3.70 7.46 16.79; Ga85 4.95 7.91 17.65; C86 6.35 6.93 18.63; H87 7.31 7.44 18.54; H88 6.05 6.92 19.68; H89 6.45 5.91 18.27", "the path's end": "Ge4 2.07 4.35 15.24; Ge5 5.99 4.29 15.18; Ge8 4.07 5.79 15.31; Ge20 4.00 7.06 13.22; H81 5.90 8.84 16.37; H83 3.62 8.38 17.66; Ga85 4.58 7.23 17.26; C86 5.95 6.58 18.50; H87 6.71 7.35 18.67; H88 5.45 6.39 19.45; H89 6.44 5.67 18.16"}, "run_times": ["relaxations with the learned potential PET-MAD and D3(BJ) (84 atoms): 24 s on 8 vCPUs (AMD EPYC).", "search for the step's paths with the learned potential PET-MAD and D3(BJ) (89 atoms): 1,303 s on 16 vCPUs (Intel Xeon).", "r²SCAN+rVV10 relaxation in our DFT code, with the learned potential PET-MAD choosing the steps, 4 runs (84 to 89 atoms): 66 to 476 s each on 16 vCPUs (AMD EPYC, Intel Xeon).", "r²SCAN+rVV10 single point in our DFT code, with a search for lower electronic states, 7 runs (84 to 89 atoms): 211 to 1,052 s each on 16 vCPUs (AMD EPYC, Intel Xeon).", "r²SCAN+rVV10 relaxation of a molecule in our DFT code, with the learned potential PET-MAD choosing the steps (5 atoms): 16 s on 8 vCPUs (AMD EPYC).", "r²SCAN+rVV10 single point of a molecule in our DFT code, with a search for lower electronic states (5 atoms): 24 s on 8 vCPUs (AMD EPYC).", "r²SCAN+rVV10 search for saddles and their ends in our DFT code, with the learned potential PET-MAD choosing the steps (89 atoms): 2,653 s on 16 vCPUs (Intel Xeon).", "rev-vdW-DF2 single point of a molecule in our DFT code, with a search for lower electronic states (5 atoms): 12 s on 8 vCPUs (AMD EPYC).", "RPBE single point of a molecule in our DFT code, with a search for lower electronic states (5 atoms): 10 s on 8 vCPUs (AMD EPYC).", "HSE06-D3(BJ) single point of a molecule in our DFT code, with a search for lower electronic states (5 atoms): 21 s on 8 vCPUs (AMD EPYC).", "ωB97M-V single point of a molecule in our DFT code, with a search for lower electronic states (5 atoms): 65 s on 8 vCPUs (AMD EPYC).", "rev-vdW-DF2 single point in our DFT code, with a search for lower electronic states (84 atoms): 66 s on 16 vCPUs (AMD EPYC).", "RPBE single point in our DFT code, with a search for lower electronic states (84 atoms): 137 s on 16 vCPUs (Intel Xeon).", "HSE06-D3(BJ) single point in our DFT code, with a search for lower electronic states (84 atoms): 19 s on one H200.", "ωB97M-V single point in our DFT code, with a search for lower electronic states (84 atoms): 58 s on one H200.", "rev-vdW-DF2 single points on 3 structures in our DFT code, with a search for lower electronic states (89 atoms): 425 s on 16 vCPUs (Intel Xeon).", "RPBE single points on 3 structures in our DFT code, with a search for lower electronic states (89 atoms): 357 s on 16 vCPUs (Intel Xeon).", "HSE06-D3(BJ) single points on 3 structures in our DFT code, with a search for lower electronic states (89 atoms): 85 s on one H100.", "ωB97M-V single points on 3 structures in our DFT code, with a search for lower electronic states (89 atoms): 204 s on one H100.", "r²SCAN+rVV10 force constants by finite differences in our DFT code, 4 runs (84 to 89 atoms): 658 to 1,712 s each on 16 vCPUs (AMD EPYC).", "r²SCAN+rVV10 force constants by finite differences in our DFT code (5 atoms): 164 s on 8 vCPUs (AMD EPYC 9755)."]}